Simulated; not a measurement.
{"formula": "CaLa3Ga2", "space_group": "Pmc2_1", "property": "orbital make-up of the electronic states", "method": {"name": "r²SCAN, with Löwdin's projections of the states", "program": "our DFT code", "known_error": "In our tests on 61 crystals, our DFT code and VASP agreed within 0.05 eV on a centre and 1 point on a share nine times in ten, but another choice of orbitals often changes a share by 10 to 60% of itself, and typically moves a centre by 0.1 eV, or by 0.3 for an early metal's d and 0.7 for a metal's p."}, "notes": ["Our DFT code projects the states on free atoms' orbitals, made orthogonal by Löwdin's method, and our own script averages over energy, so counts and shares are approximate.", "A shell's centre is the mean energy of the middle 80% of its filled states, over all its element's atoms, and its marks are the means around their 10% and 90% points. Its count includes its share of the bonds, so a formally empty shell has one too.", "Energies are from the Fermi level, and states are counted down to −12 eV, or −17 for La 5d, Ga 4s and Ga 4p. A shell may have gaps between its marks, so its centre is a mean and needn't be a level. Weight in a distant band can pull a mark far out, and the centre too.", "Densities of states are of both spins, and are converged to about 5%, except beside narrow peaks and in dips. Those at the Fermi level are averaged over about 0.1 eV, so beside a steep edge they take in its tail.", "The rest of the states lies in shells that aren't named, such as most elements' outer s, or in no orbital, as between the atoms. Most metals' empty p shells aren't projected on, so their neighbours' counts and shares take in part of that weight.", "The empty d shell of Ca is projected on for the shares, and not for the counts.", "The d shells of Ca and La are wide enough to take in part of the neighbours' states, so their weight in the filled states and at the Fermi level can be too high.", "The f shell of La is empty in the free atom, so its count is mixed in from other states, and its weight in the filled states and at the Fermi level depends much on the projection."], "caution": "The crystal's structure or ground state is in some doubt; see the notes after the results.", "values": {"filled_shells": {"La 5d": {"electrons_per_atom": 2.3, "centre_eV": -1.48, "lower_mark_eV": -4.6, "upper_mark_eV": -0.3}, "La 4f": {"electrons_per_atom": 0.1, "centre_eV": -0.92, "lower_mark_eV": -2.9, "upper_mark_eV": -0.2}, "Ga 4s": {"electrons_per_atom": 1.2, "centre_eV": -5.83, "lower_mark_eV": -6.2, "upper_mark_eV": -5.1}, "Ga 4p": {"electrons_per_atom": 2.4, "centre_eV": -1.34, "lower_mark_eV": -2.3, "upper_mark_eV": -0.5}}, "states_at_the_fermi_level_per_eV_per_atom": 0.74, "mean_states_per_eV_per_atom_in_ranges_from_the_fermi_level": {"−1.5 to 0 eV": 0.9, "−0.3 to 0 eV": 0.58, "0 to 0.3 eV": 0.84, "0 to 1.5 eV": 1.15}, "shares_at_the_fermi_level_percent": {"La 5d": 68, "Ga 4p": 13, "La 4f": 7, "Ca 3d": 6, "Ga 4s": 1, "the rest": 6}, "states_at_the_fermi_level_per_eV_per_atom_of_its_element": {"Ca 3d": 0.26, "La 5d": 1.01, "La 4f": 0.098, "Ga 4s": 0.02, "Ga 4p": 0.29}}, "structure": {"cell": {"a": 5.294, "b": 9.611, "c": 6.943}, "sites": [["Ca", "2a", 0, 0.0421, 0], ["La", "2a", 0, 0.3282, 0.3025], ["La", "2b", 0.5, 0.1671, 0.7175], ["La", "2b", 0.5, 0.4503, 0.0163], ["Ga", "2a", 0, 0.3426, 0.7777], ["Ga", "2b", 0.5, 0.1531, 0.2462]], "relaxed_in": "r²SCAN", "starting_structure": "a calculated one from the Alexandria database"}, "ground_state": {"method": "r²SCAN", "program": "our DFT code", "energy_above_hull_meV_per_atom": 27, "magnetic_order": "ferromagnetic"}, "notes_on_the_results": {"notes": ["Within 1.5 eV of the Fermi level the density of states, per eV and atom and averaged over about 0.1 eV, is highest (2.19) at the upper end of that range. Within 1.5 eV of the Fermi level it is lowest (0.38) at −0.30 eV.", "The remaining notes are on the crystal's structure and ground state.", "DFT often gives a metal weak moments that the real one lacks, so this one's may not be real."]}, "run_times": {"this_property": ["Our DFT code, r²SCAN single point with density of states, 2 runs (12 atoms, 140 k-points, 910-point k-mesh for the density of states, spin-polarised): 2.8 to 3.9 min each on 16 vCPUs (AMD EPYC).", "Of these, the runs added for the analysis of the shells (methods run: r²SCAN) used 62 vCPU-minutes.", "Of these, the runs added for the analysis of the Fermi level (methods run: r²SCAN) used 45 vCPU-minutes.", "A calculation may also rest on runs that weren't added for it."]}}